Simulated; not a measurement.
{"formula": "TiO2", "space_group": "C2/m", "property": "elastic stiffness", "method": {"name": "r²SCAN, from the stresses under strains of about 1% with the atoms relaxed, at 0 K", "program": "dft", "known_error": "In our tests of r²SCAN on semiconductors and insulators without moments, the bulk modulus was typically 6% from the measured one (167 crystals), and the shear modulus 4%, mostly too high (57)."}, "notes": ["The constants are the independent ones, in Voigt's notation, with x along a and y in the plane of a and b.", "The first three moduli are a polycrystal's, as Hill's means of Reuss's and Voigt's bounds, and they give the sound speeds and the Debye temperature. The hydrostatic bulk modulus is a single crystal's, in the limit of zero pressure. The minimum conductivity is Cahill's estimate of what vibrations alone would carry in the same solid fully disordered, at high temperature, and isn't the crystal's.", "An elastically stable crystal can still have unstable vibrations.", "The remaining notes are on the crystal's structure and ground state.", "In a wide-gap oxide of Ti, V, Nb, Ta, Mo or W, the gap in r²SCAN is typically 0 to 15% below the measured edge of absorption, by our tests."], "structure": {"cell": {"a": 12.188, "b": 3.733, "c": 6.561, "beta": 107.01}, "sites": [["Ti", "4i", 0.1006, 0, 0.2096], ["Ti", "4i", 0.1945, 0, 0.7827], ["O", "4i", 0.0583, 0, 0.8705], ["O", "4i", 0.133, 0, 0.5037], ["O", "4i", 0.264, 0, 0.153], ["O", "4i", 0.3615, 0, 0.7942]], "relaxed_in": "r²SCAN", "starting_structure": "a calculated one from the Materials Project"}, "values": {"bulk_modulus_GPa": 199, "shear_modulus_GPa": 67.5, "young_modulus_GPa": 182, "poisson_ratio": 0.35, "elastically_stable": true, "elastic_constants_GPa": {"C11": 305, "C12": 155, "C13": 138, "C22": 341, "C23": 120, "C33": 324, "C44": 59.5, "C55": 53.1, "C66": 53.3, "C15": 0.9, "C25": -8.1, "C35": 0.0, "C46": -8.1}, "density_g_per_cm3": 3.72, "hydrostatic_bulk_modulus_GPa": 199, "bulk_modulus_bounds_GPa": [199, 200], "shear_modulus_bounds_GPa": [64.7, 70.3], "universal_anisotropy_index": 0.44, "bulk_over_shear_modulus": 2.96, "young_moduli_along_x_y_z_GPa": [210, 251, 252], "linear_compressibilities_along_x_y_z_per_TPa": [1.68, 1.54, 1.8], "longitudinal_sound_speed_km_per_s": 8.82, "transverse_sound_speed_km_per_s": 4.26, "mean_sound_speed_km_per_s": 4.79, "debye_temperature_K": 625, "minimum_lattice_thermal_conductivity_W_per_m_K": 1.9}, "measured": ["Measured on TiO2 (rutile, P42/mnm): Debye temperature 760 K.", "Measured on TiO2 (phase not stated): Debye temperature 782 K.", "Measured on TiO2 (rutile, P42/mnm): Poisson's ratio 0.29.", "Measured on TiO2 (rutile, P42/mnm): Poisson's ratio 0.28.", "Measured on TiO2 (phase not stated): Poisson's ratio 0.268 (single crystal).", "Measured on TiO2 (rutile, P42/mnm): Young's modulus 290 GPa.", "Measured on TiO2 (phase not stated): Young's modulus 280 GPa (typical, dense ceramic).", "Measured on TiO2 (phase not stated): Young's modulus 276 GPa.", "Measured on TiO2 (tetragonal): bulk modulus 210.6 GPa (single crystal, 293 K, Reuss value from single-crystal elastic constants).", "Measured on TiO2 (rutile, P42/mnm): bulk modulus 210.6 GPa (298 K, Reuss value from single-crystal elastic constants).", "Measured on TiO2 (rutile, P42/mnm): bulk modulus 215.5 GPa (adiabatic, ultrasonic).", "Measured: density 3.73 g/cm³ (TiO2(B), monoclinic).", "Measured on TiO2 (phase not stated): longitudinal speed of sound 9.26 km/s (298 K).", "Measured on TiO2 (rutile, P42/mnm): longitudinal speed of sound 9.262 km/s (single crystal, 298 K, Hill average from single-crystal constants, ultrasonic pulse).", "Measured on TiO2 (rutile, P42/mnm): longitudinal speed of sound 9.21 km/s.", "Measured on TiO2 (rutile, P42/mnm): shear modulus 113.1 GPa.", "Measured on TiO2 (P42/mnm): shear modulus 111.6 GPa (Hill average of measured elastic constants).", "Measured on TiO2 (rutile, P42/mnm): shear modulus 111.5 GPa (polycrystal, 298 K).", "Measured on TiO2 (phase not stated): transverse speed of sound 5.13 km/s (298 K).", "Measured on TiO2 (phase not stated): transverse speed of sound 5.15 km/s (isotropic average).", "Measured on TiO2 (P42/mnm): transverse speed of sound 5.14 km/s (Voigt-Reuss-Hill average of measured elastic constants)."], "ground_state": {"method": "r²SCAN", "program": "dft", "energy_above_hull_meV_per_atom": 0, "magnetic_order": "none"}, "run_times": {"this_property": ["r²SCAN relaxation in a fixed cell for the elastic constants, 9 runs (12 atoms, 135 k-points): from 4 s (1 step) to 55 s (7 steps) on 16 vCPUs, summing to 3.9 min."]}}